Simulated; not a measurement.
{"fragment": "cyclo[CCCHCHCH]", "formula": "C5H3", "face": "Pt(111)", "about": "Part of a network of reactions for the thermal atomic layer deposition of Pt on itself. The slab was cut from the crystal at rev-vdW-DF2's lattice (a = 3.954 Å), and is 6.8 Å thick, with its lowest 50% of atoms held. In rev-vdW-DF2's tests of this slab with Cl, CO and an adatom, a finer k-mesh than the energies' moved an energy of adsorption by up to 0.02 eV (1.5%), a wider cell (where the site was the same) by 0.03 eV (1.7%), and more held layers by 0.04 eV (2.7%), where the percentages are of those energies' mean size.", "method": "Plane-wave PAW DFT. rev-vdW-DF2 made the structures and vibrations, from starts that learned potentials proposed, and r²SCAN+rVV10, optB88-vdW and RPBE are single points on those structures. optB88-vdW is close kin to rev-vdW-DF2, so their agreement shows little, and RPBE has no dispersion, so it binds large fragments too weakly. A star marks what is adsorbed. Each fragment is alone in its cell on a clean face, where a film that grows is crowded and rough. Energies are electronic, with no zero-point energy unless they say so. The slab is Pt76, with its lowest 38 atoms held, in a cell of 1.29 nm² by 25 Å, with a dipole correction. Its k-mesh is 2×2 shifted for structures and 3×3 shifted for energies, which are extrapolated from a Gaussian smearing of 0.2 eV. Each energy had a search for lower electronic states. rev-vdW-DF2's also tested for a magnet, and the other methods have spin only where it found one. Free molecules and solids were relaxed in rev-vdW-DF2 too, in cells and meshes of their own, and each method has one cutoff for them and the slab. Atoms count as bonded within 1.22 times the sum of their covalent radii plus 0.1 Å, and hollows of different stacking aren't told apart. Wavenumbers are with the slab held still, so by the reduced mass the stretch of a bond to one of its atoms is too low, by up to about half where that atom is much the lighter.", "search": "The learned potential PET-MAD relaxed 112 starts, which were made by docking it at random sites. It then tried 96 changes to the lowest. Another learned potential relaxed 144 more starts. DFT relaxed 5 of the proposed structures.", "known_errors": ["Against 9 binding energies of H, O and small molecules on Ru, Rh and Ir, derived from measurements, the mean absolute error was 0.33 eV (29% of the mean size) in rev-vdW-DF2, 0.49 (43%) in r²SCAN+rVV10, 0.33 (29%) in optB88-vdW and 0.29 (25%) in RPBE. In rev-vdW-DF2, all of them were too strong. RPBE's error is mostly that of NH₃ and two alkanes, which it binds too weakly or not at all. In rev-vdW-DF2, 7 differences between them of over 0.2 eV (0.61 on average) were 25% off, and 100% had the right sign. So rev-vdW-DF2 missed our pass mark (0.2 eV and 25%, with differences under 50% off and 85% right in sign). Trends between faces are barely tested. No measured case had a halogen, a precursor or a large ligand, or was on Mo or a compound.", "A random 75 early fragments were searched again, about three times as hard and from another seed. In rev-vdW-DF2 that found a state over 0.1 eV lower (3% of a mean formation energy) in 6 of them, by at most 0.8 eV. The larger ones among them had had about 50 to 65 starts on PET-MAD, where later ones have 112."], "first_starts_that_became_something_else_on_PET-MAD": {"cyclo[CCCHCCH]* + H*": 2}, "formation_energy_eV": {"reaction": "5 CH4(g) → cyclo[CCCHCHCH]* + 8.5 H2(g)", "rev-vdW-DF2": 6.3, "r²SCAN+rVV10": 6.89, "optB88-vdW": 6.36, "RPBE": 7.85, "range": "1.55 eV, 23% of their mean size (0.59 eV without RPBE)", "signs": "agree"}, "in_rev-vdW-DF2": {"bonded": "C to 2 Pt (×2)", "bonds_to_the_slab_Å": {"C1–Pt(s)": [2.01, 2.17], "C2–Pt(s)": [2.02, 2.12]}, "own_bonds_Å": {"C1–C2": 1.5, "C2–C3": 1.43, "C3–H4": 1.09, "C3–C5": 1.41, "C5–H6": 1.09, "C1–C7": 1.43, "C5–C7": 1.41, "C7–H8": 1.09}, "bader_charge_e": -0.13, "bader_charges_e": {"C1": -0.16, "C2": -0.15, "C3": -0.0, "H4": 0.07, "C5": -0.01, "H6": 0.06, "C7": -0.0, "H8": 0.07}, "work_function_eV": {"clean": 5.95, "with_it": 5.22}, "d_band_centre_of_the_bonded_atoms_when_clean_eV": -2.18, "largest_move_of_a_slab_atom_Å": 0.33, "wavenumbers_cm-1": "60 129 184 250 301 337 541 598 729 776 794 822 913 949 1028 1072 1093 1184 1229 1381 1388 3110 3133 3138", "poses_and_their_eV_above_it_on_the_structures_mesh": [["C to 2 Pt (×2)", 0.0], ["C to 1 Pt; C to 2 Pt", 0.02], ["C to 1 Pt (×4); C to 2 Pt", 0.09], ["C to 2 Pt; C to 1 Pt (×2)", 0.15]], "structure_Å": "C1 0.00 0.00 1.47; C2 0.01 -1.50 1.49; C3 -0.09 -1.90 2.86; H4 -0.09 -2.93 3.21; C5 -0.14 -0.74 3.65; H6 -0.22 -0.73 4.73; C7 -0.08 0.41 2.84; H8 -0.12 1.44 3.19; Pt(s) -1.35 1.09 0.17; Pt(s) 1.35 0.32 0.02; Pt(s) -1.34 -1.76 0.00; Pt(s) 1.35 -2.51 0.19"}, "run_times": ["a search for a fragment's poses with the learned potential PET-MAD (84 atoms): 970 s on 16 vCPUs (Intel Xeon).", "relaxations with a learned potential, and not DFT (84 atoms): 17 s on one shared H100.", "rev-vdW-DF2 relaxation of a slab, 6 runs (76 to 84 atoms): 85 to 534 s each on 16 vCPUs (AMD EPYC, Intel Xeon).", "rev-vdW-DF2 single point on a slab, with a search for lower electronic states, 4 runs (76 to 84 atoms): 26 to 991 s each on 16 vCPUs (AMD EPYC, Intel Xeon).", "r²SCAN+rVV10 single point on a slab, with a search for lower electronic states, 2 runs (76 to 84 atoms): 201 to 1,160 s each on 16 vCPUs (AMD EPYC, Intel Xeon).", "optB88-vdW single point on a slab, with a search for lower electronic states, 2 runs (76 to 84 atoms): 91 to 106 s each on 16 vCPUs (AMD EPYC).", "RPBE single point on a slab, with a search for lower electronic states, 2 runs (76 to 84 atoms): 87 to 88 s each on 16 vCPUs (AMD EPYC, Intel Xeon).", "rev-vdW-DF2 force constants of an adsorbate by finite differences in the DFT code, 2 runs (84 atoms): 609 to 1,687 s each on 16 vCPUs (AMD EPYC, Intel Xeon)."]}